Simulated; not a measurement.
{"formula": "B0.969Fe0.031As", "space_group": "F-43m", "property": "random alloy", "of": {"alloy": "B1-xFexAs", "x": 0.031}, "method": {"name": "r²SCAN on a special quasirandom cell of 64 atoms, at 0 K and without the entropy of mixing", "program": "The DFT code, and icet 4.0 for the arrangement", "known_error": "We have no test on such alloys, and in our tests on eight alloys of two metals, the mixing energy missed the measured or fitted one by 17 meV per atom on average, and by 48 in Cu–Au."}, "notes": ["In our tests two codes' mixing energies differed by up to 1.3 meV per atom, which here would be 0.09 eV in the interaction parameter.", "The cell's spins were started in the antiferromagnetic order that was found for FeAs. No other start was tried, so a lower state may exist, and a real alloy's spins may be disordered. The mixing energy is taken from each end member's own lowest state, which for BAs has no moments.", "In our tests on metals, r²SCAN made strong magnets' moments 14% too large on average, and gave moments to many that have no magnetic order, which can also shift a mixing energy.", "Without a U, r²SCAN's gap in a compound with moments on an open d shell can be several times too narrow, or missing.", "The cell holds a single Fe atom, so it shows an isolated impurity and no clusters.", "The distances are means over each shared site's 4 nearest atoms.", "r²SCAN puts the magnetic metals Cr, Fe and Co too low in energy beside many of their compounds, so one that has been made can seem unstable, most of all where that element is among its competing phases. In our tests, the formation energies of CoSb, Co₂P, Zr₂Co, HfCo₂, FeGe, FeSi and Cr₃Si lay about 0.1 to 0.2 eV per atom above measured ones, but those of Pt's alloys with Cr or Fe (CrPt₃, FePt, FePt₃ and Fe₃Pt) lay about as far below."], "caution": "Some of these results are doubtful; see the notes after them.", "values": {"mixing_energy_meV_per_atom": 32.0, "interaction_parameter_eV_per_shared_site": 2.113, "formation_energy_eV_per_atom": -0.062, "net_spin_moment_μB_per_atom": 0.02, "mean_sizes_of_spin_moments_in_atomic_spheres_μB": {"Fe": 1.1}, "density_g_per_cm3": 5.23, "volume_Å3_per_atom": 13.84, "volume_above_vegards_law_percent": -0.3, "mean_nearest_neighbour_distances_Å": {"B–As": 2.08, "Fe–As": 2.22}}, "structure": {"cell": {"a": 4.802}, "sites": [[{"B": 0.969, "Fe": 0.031}, "4a", 0, 0, 0], ["As", "4c", 0.25, 0.25, 0.25]], "relaxed_in": "r²SCAN", "starting_structure": "one between the relaxed BAs and FeAs, both begun in the structure of BAs, which is a measured one from the Crystallography Open Database"}, "ground_state": {"method": "r²SCAN", "program": "dft", "energy_above_hull_meV_per_atom": 63}, "notes_on_the_results": {"notes": ["The cell has no gap in r²SCAN, so HSE06 wasn't run.", "By a learned potential, FeAs would distort in this structure and gain 301 meV per atom. Its energy and volume leave that out, while the alloy's cell was free to distort, so the mixing energy may be too low, and the departure from Vegard's law may be the distortion's.", "Among measured and predicted phases the hull is of B6As (R-3m), As and FeAs2 (Pnnm), and lies 31 meV per atom below the end members in this structure, from which the mixing energy is taken.", "The mixing energy takes the end members on the cell's own k-points, and would be 31.9 meV per atom with them on their usual meshes. In our tests on small cells of metals, the k-points left errors of up to 4 meV per atom in the mixing energy.", "One atom has most of the cell's spin, so the net moment is an isolated impurity's, and tells of no order.", "The structure is the supercell's average, in BAs's symmetry, and the atoms lie up to 0.18 Å from its sites. A learned potential took the relaxation's first steps, and DFT finished it.", "The formation energy is relative to α-rhombohedral B, ferromagnetic bcc Fe and black As (not its usual form)."]}, "run_times": {"this_property": ["r²SCAN single point, 2 runs (2 atoms): 2 s (7×7×7 k-mesh, spin-polarised) and 3 s (11×11×11 k-mesh) on 4 vCPUs (AMD EPYC).", "r²SCAN relaxation (2 atoms, 7×7×7 k-mesh, 4 steps): 3 s on 4 vCPUs (Intel Xeon 6975P-C).", "r²SCAN single point with band energies, 2 runs (2 atoms, 7×7×7 k-mesh): 2 s (bands at 8 k-points) and 5 s (bands at 73 k-points) on 4 vCPUs (AMD EPYC).", "The learned potential PET-OMat, first guess at the structure, which DFT may not use (2 atoms): 12 s on 4 vCPUs (AMD EPYC).", "r²SCAN single point, 11 runs: from 4 s (2 atoms, 11×11×11 k-mesh, light settings) to 30 s (8 atoms, 432 k-points, spin-polarised, light settings) on 4 vCPUs (Intel Xeon), summing to 2.2 min.", "r²SCAN single point, 2 runs (spin-polarised): 45 s (8 atoms, 768 k-points) and 9.1 min (64 atoms, 96 k-points) on 16 vCPUs.", "r²SCAN relaxation, 5 runs (spin-polarised): from 7 s (2 atoms, 9×9×9 k-mesh, 4 steps) to 38 s (2 atoms, 17×17×17 k-mesh, 4 steps) on 4 vCPUs (Intel Xeon), summing to 95 s.", "r²SCAN relaxation, 3 runs (spin-polarised): from 14 s (4 atoms, 2,704 k-points, 6 steps) to 12 min (64 atoms, 48 k-points, 7 steps) on 16 vCPUs, summing to 13 min.", "r²SCAN single point with band energies, 3 runs (8 atoms, 600 k-points, spin-polarised): from 9 s (bands at 115 k-points) to 63 s (bands at 400 k-points) on 16 vCPUs, summing to 88 s.", "The learned potential PET-OMat, relaxations of the shaken end members, with the choice of their supercell (64 atoms): 78 s on 4 vCPUs (Intel Xeon).", "icet and the learned potential PET-OMat, search for a special quasirandom structure, and its relaxation to start DFT from (64 atoms): 25 s on 4 vCPUs (AMD EPYC).", "Together these used 6.9 vCPU-hours.", "Its runs, timed or not, include those on its pure end members."]}}